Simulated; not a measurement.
{"formula": "K2Ag4Se3", "space_group": "C2/m", "property": "relaxed structure and formation energy", "method": {"name": "r²SCAN", "program": "dft", "known_error": "On compounds other than oxides and halides in our tests, it missed measured formation enthalpies by 0.06 eV per atom and volumes by 1.6% on average. Its competing phases and elements may have used any of our builds. Put on one zero, their energies agreed within 0.13 meV per atom in nine of ten, but about one magnetic run in fifty ended in another state."}, "notes": ["A learned potential took the relaxation's first steps, and DFT finished it. No distortion of lower symmetry was looked for, except any that an order of spins or orbitals brings, so the crystal may be unstable against one.", "The hull is built from a list of measured and predicted phases of these elements, in the same method. Most of those were relaxed by a learned potential and then loosely by DFT, which in a few left the potential's cell as it was.", "In our tests the cohesive energies of 22 transition metals missed by 0.4 eV per atom on average, and a compound carries its elements' errors in proportion.", "A label such as K1 counts that element's sites, in the structure's order.", "The formation energy is relative to bcc K, fcc Ag and trigonal Se.", "Our list of phases has no other structure of this formula, so none was compared.", "r²SCAN puts Cu's and Ag's filled d levels too high, so such a compound's gap is typically 0.6 to 1.1 eV too narrow, and can close."], "caution": "Some of these results are doubtful; see the notes after them.", "values": {"formation_energy_eV_per_atom": -0.629, "energy_above_hull_meV_per_atom": 0, "cohesive_energy_eV_per_atom": 2.94, "band_gap_eV": 0.23, "gap_is_direct": true, "least_direct_gap_eV": 0.23, "density_g_per_cm3": 5.49, "volume_Å3_per_atom": 25.09, "magnetic_order": "none", "dimensions_of_bonding": 3, "is_polar": false, "nearest_neighbours_Å": {"Ag–Se": 2.59, "K–Se": 3.27}, "neighbours": {"K1": "6 Se at 3.27 to 3.44 Å [KSe₆ octahedron, angles 80 to 98°]", "K2": "6 Se (1 at 3.41, 2 at 3.42 and 3 at 3.43 Å) [KSe₆ octahedron, angles 80 to 101°]", "Ag1": "3 Se (2 at 2.59 and 1 at 2.76 Å) and 5 Ag (2 at 2.92, 1 at 3.03 and 2 at 3.24 Å)", "Ag2": "3 Se (2 at 2.67 and 1 at 2.71 Å) and 5 Ag (2 at 3.05, 1 at 3.07 and 2 at 3.09 Å)", "Ag3": "3 Se (1 at 2.65 and 2 at 2.78 Å) and 6 Ag at 2.93 to 3.09 Å", "Ag4": "4 Se (1 at 2.62, 2 at 2.83 and 1 at 3.24 Å) and 6 Ag at 2.92 to 3.24 Å [AgSe₄ tetrahedron, uneven bonds, angles 96 to 119°]", "Se1": "6 Ag at 2.71 to 2.83 Å and 3 K (1 at 3.40 and 2 at 3.42 Å)", "Se2": "3 Ag (1 at 2.65 and 2 at 2.67 Å) and 5 K (1 at 3.41, 2 at 3.43 and 2 at 3.44 Å)", "Se3": "4 Ag (2 at 2.59, 1 at 2.62 and 1 at 3.24 Å) and 4 K (1 at 3.27, 2 at 3.36 and 1 at 3.43 Å)"}, "shortest_distances_of_other_pairs_Å": {"K–Ag": 3.6, "K–K": 3.95}, "lowest_mixture_of_other_formulas": [{"formula": "KAg3Se2", "space_group": "C2/m", "share_of_atoms": 0.667, "formation_energy_eV_per_atom": -0.513, "structure_is_from": "the Materials Project"}, {"formula": "KAgSe", "space_group": "P6_3/mmc", "share_of_atoms": 0.333, "formation_energy_eV_per_atom": -0.822, "structure_is_by_analogy": true}], "energy_above_that_mixture_meV_per_atom": -12}, "measured": ["Measured at an unlisted temperature: a = 17.770 Å, b = 4.447 Å, c = 11.856 Å and β = 108.40° (Bronger and Schils, Journal of the Less Common Metals, 1982; COD 1509883). The relaxed volume is 1.6% larger. In the measured cell, the relaxed fractional coordinates put every atom within 0.14 Å of its measured place.", "Measured: volume 24.69 Å³/atom (diffraction)."], "structure": {"cell": {"a": 18.041, "b": 4.433, "c": 11.891, "beta": 108.21}, "sites": [["K", "4i", 0.1641, 0, 0.3384], ["K", "4i", 0.3142, 0, 0.1577], ["Ag", "4i", 0.084, 0, 0.5799], ["Ag", "4i", 0.0879, 0, 0.0167], ["Ag", "4i", 0.4812, 0, 0.8709], ["Ag", "4i", 0.4908, 0, 0.6223], ["Se", "4i", 0.0338, 0, 0.7769], ["Se", "4i", 0.3372, 0, 0.8839], ["Se", "4i", 0.3537, 0, 0.4592]], "relaxed_in": "r²SCAN", "before_relaxation": {"source": "a measured one from the Crystallography Open Database", "space_group": "C2/m", "cell": {"a": 17.77, "b": 4.447, "c": 11.856, "beta": 108.4}, "sites": [["K", "4i", 0.1656, 0, 0.339], ["K", "4i", 0.3134, 0, 0.156], ["Ag", "4i", 0.091, 0, 0.5891], ["Ag", "4i", 0.0921, 0, 0.0171], ["Ag", "4i", 0.4829, 0, 0.8702], ["Ag", "4i", 0.4934, 0, 0.6224], ["Se", "4i", 0.0341, 0, 0.7777], ["Se", "4i", 0.3385, 0, 0.8839], ["Se", "4i", 0.3554, 0, 0.4597]]}}, "notes_on_the_results": {"notes": ["With a gap as narrow as this crystal's, r²SCAN can put the wrong valley lowest, as it does in Ge.", "Through its 3 to 4 Se, each Ag shares edges with 0 to 4 Ag, and corners with 7 to 10 Ag (Ag–Se–Ag 68 to 146°). That count leaves out K.", "The KAgSe in the mixture lies 19 meV per atom below a measured form, which is in space group P4/nmm (COD 1509424).", "The relaxed crystal is itself among the listed phases, one from the Materials Project, and the Materials Project or the COD lists a sample in its space group.", "No moments survive from a start with parallel spins.", "The band gap is direct, at Γ."]}, "run_times": {"relaxation_and_ground_state": ["r²SCAN single point, 2 runs (18 atoms): 14 s (36 k-points, light settings) and 25 s (25 k-points, spin-polarised) on 4 vCPUs (AMD EPYC).", "r²SCAN single point, 3 runs (18 atoms): from 12 s (36 k-points, spin-polarised, light settings) to 16 s (120 k-points) on 16 vCPUs (AMD EPYC), summing to 42 s.", "r²SCAN relaxation (18 atoms, 60 k-points, 5 steps): 15 s on 16 vCPUs (AMD EPYC).", "r²SCAN single point with band energies, 2 runs (18 atoms, 60 k-points): 11 s (bands at 5 k-points) and 26 s (bands at 102 k-points) on 16 vCPUs (AMD EPYC).", "Together these used 28 vCPU-minutes."]}}